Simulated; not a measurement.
{"material": "amorphous Hf₀.₆Sr₀.₄O₁.₆ on 4H-SiC", "family": "amorphous insulators on GaN and silicon carbide", "design": {"channel": "4H-SiC", "host": "Hf", "guest": "Sr", "share": 0.4, "nitrogen": 0}, "what": "one periodic stack of amorphous Hf₀.₆Sr₀.₄O₁.₆ and 4H-SiC(0001), with two interfaces", "formula": "Hf21Sr14C120H24O68Si120", "method": "Quenched from the melt with the learned potential PET-MAD, and partly relaxed in r²SCAN with the channel's inner planes held. The barriers use this stack's line-up, HSE06 edges for the channel, and dielectric-dependent PBE0 edges for the vibrating glass. The channel is two mirrored halves, whose backs are capped with hydrogen and face each other across a gap.", "check_against_measurements": {"summary": "Barriers for holes were compared with 18 photoemission values from three groups, mostly of simple oxides on GaN. A change of insulator within one group's values was 0.63 eV off, against 1.03 eV for predicting no change, but among the metal oxides alone it was hardly better than predicting no change. Barriers for electrons failed the same check (1.6 eV off, no better than no change), and oxynitrides, the interface's own dipole and the other properties are unchecked.", "properties": {"barrier for holes": {"bar": "missed, with an error in a change of 0.63 eV, where 0.5 was allowed and predicting no change gives 1.03", "least_change_taken_as_resolved": "0.65 eV"}}, "failed": {"barrier for electrons": "an error in a change of 1.63 eV, against a bar of 0.50 and 1.60 for predicting no change"}}, "known_limit": "Against 12 measured cases on GaN and SiC, ten of this method's conduction edges were within about 0.8 eV, as often high as low. MgO's was about 3 eV too low, and that of an oxide of Al and Ti 1.5 eV too high. So a change in the barrier for electrons between insulators was no better than predicting none.", "caveats": ["By our own rule, a cell is partly crystallised if its cations' strongest Bragg peak is over half a perfect crystal's. Glassy ones have 0.15 to 0.4 of it, and some lie between.", "The hybrid's gaps of these glasses can miss those of real films by about 2 eV either way. Silica's is 9.9 eV against a measured 8.9 (Afanas'ev and Stesmans, 2000), and MgO's barriers on GaN are 2.3 eV for holes and 0.1 for electrons, against a measured 1.2 and 2.8 (Supardan and colleagues, 2019)."], "against_photoemission": "This very pair wasn't compared. In the check's HfO₂ on 4H-SiC, the insulator's conduction edge over the channel's valence edge is 0.23 eV above one group's measured value, and the barrier for holes is 0.57 eV above one group's measured value. This design may miss by another amount.", "quench_ps": 13.8, "partly_crystallised": false, "strongest_bragg_peak_of_the_cations": 0.311, "barriers_ev": {"electrons": 0.052, "holes": 2.727}, "r2scan_gap_at_one_k_point_ev": 1.922, "largest_force_left_ev_angstrom": 0.129, "structure_from_learned_potential": {"lattice_angstrom": [[9.228, 5.328, 0.0], [-9.228, 5.328, 0.0], [0.0, 0.0, 45.859]], "sites_fractional": [["Si", 0.9979, 0.4999, 0.598], ["Si", 0.1648, 0.83, 0.5988], ["Si", 0.9926, 0.9938, 0.5983], ["Si", 0.1706, 0.3442, 0.5976], ["Si", 0.3341, 0.6713, 0.5955], ["Si", 0.3275, 0.1673, 0.601], ["Si", 0.5, 0.5005, 0.597], ["Si", 0.6665, 0.8357, 0.5968], ["Si", 0.501, 0.0015, 0.5978], ["Si", 0.6639, 0.3289, 0.5988], ["Si", 0.83, 0.665, 0.5972], ["Si", 0.8439, 0.1684, 0.5978], ["C", 0.1646, 0.6665, 0.5838], ["C", 0.3312, 0.0002, 0.5858], ["C", 0.1616, 0.1675, 0.5859], ["C", 0.3367, 0.505, 0.5829], ["C", 0.5007, 0.8365, 0.5833], ["C", 0.4968, 0.331, 0.5848], ["C", 0.6664, 0.6675, 0.5837], ["C", 0.833, 0.9985, 0.583], ["C", 0.67, 0.1653, 0.5848], ["C", 0.8306, 0.4987, 0.5844], ["C", 1.0, 0.8311, 0.5846], ["C", 0.0031, 0.3386, 0.5835], ["Si", 0.1658, 0.6666, 0.5426], ["Si", 0.3328, 0.0003, 0.5436], ["Si", 0.1656, 0.1668, 0.5437], ["Si", 0.3338, 0.5006, 0.5422], ["Si", 0.5005, 0.8344, 0.5424], ["Si", 0.4991, 0.3324, 0.5434], ["Si", 0.6667, 0.6666, 0.5426], ["Si", 0.8334, 0.9999, 0.5425], ["Si", 0.6672, 0.1663, 0.5433], ["Si", 0.8325, 0.4995, 0.543], ["Si", 0.0003, 0.833, 0.543], ["Si", 0.0005, 0.3343, 0.5427], ["C", 0.1667, 0.5, 0.5291], ["C", 0.3333, 0.8333, 0.5291], ["C", 0.1667, 1.0, 0.5291], ["C", 0.3333, 0.3333, 0.5291], ["C", 0.5, 0.6667, 0.5291], ["C", 0.5, 0.1667, 0.5291], ["C", 0.6667, 0.5, 0.5291], ["C", 0.8333, 0.8333, 0.5291], ["C", 0.6667, 1.0, 0.5291], ["C", 0.8333, 0.3333, 0.5291], ["C", 0.0, 0.6667, 0.5291], ["C", 0.0, 0.1667, 0.5291], ["Si", 0.1667, 0.5, 0.4878], ["Si", 0.3333, 0.8333, 0.4878], ["Si", 0.1667, 1.0, 0.4878], ["Si", 0.3333, 0.3333, 0.4878], ["Si", 0.5, 0.6667, 0.4878], ["Si", 0.5, 0.1667, 0.4878], ["Si", 0.6667, 0.5, 0.4878], ["Si", 0.8333, 0.8333, 0.4878], ["Si", 0.6667, 1.0, 0.4878], ["Si", 0.8333, 0.3333, 0.4878], ["Si", 0.0, 0.6667, 0.4878], ["Si", 0.0, 0.1667, 0.4878], ["C", 0.1667, 0.6667, 0.474], ["C", 0.3333, 0.0, 0.474], ["C", 0.1667, 0.1667, 0.474], ["C", 0.3333, 0.5, 0.474], ["C", 0.5, 0.8333, 0.474], ["C", 0.5, 0.3333, 0.474], ["C", 0.6667, 0.6667, 0.474], ["C", 0.8333, 0.0, 0.474], ["C", 0.6667, 0.1667, 0.474], ["C", 0.8333, 0.5, 0.474], ["C", 0.0, 0.8333, 0.474], ["C", 0.0, 0.3333, 0.474], ["Si", 0.1667, 0.6667, 0.4329], ["Si", 0.3333, 0.0, 0.4329], ["Si", 0.1667, 0.1667, 0.4329], ["Si", 0.3333, 0.5, 0.4329], ["Si", 0.5, 0.8333, 0.4329], ["Si", 0.5, 0.3333, 0.4329], ["Si", 0.6667, 0.6667, 0.4329], ["Si", 0.8333, 0.0, 0.4329], ["Si", 0.6667, 0.1667, 0.4329], ["Si", 0.8333, 0.5, 0.4329], ["Si", 0.0, 0.8333, 0.4329], ["Si", 0.0, 0.3333, 0.4329], ["C", 1.0, 0.5, 0.4193], ["C", 0.1667, 0.8333, 0.4193], ["C", 0.0, 0.0, 0.4193], ["C", 0.1667, 0.3333, 0.4193], ["C", 0.3333, 0.6667, 0.4193], ["C", 0.3333, 0.1667, 0.4193], ["C", 0.5, 0.5, 0.4193], ["C", 0.6667, 0.8333, 0.4193], ["C", 0.5, 1.0, 0.4193], ["C", 0.6667, 0.3333, 0.4193], ["C", 0.8333, 0.6667, 0.4193], ["C", 0.8333, 0.1667, 0.4193], ["Si", 1.0, 0.5, 0.378], ["Si", 0.1667, 0.8333, 0.378], ["Si", 0.0, 0.0, 0.378], ["Si", 0.1667, 0.3333, 0.378], ["Si", 0.3333, 0.6667, 0.378], ["Si", 0.3333, 0.1667, 0.378], ["Si", 0.5, 0.5, 0.378], ["Si", 0.6667, 0.8333, 0.378], ["Si", 0.5, 1.0, 0.378], ["Si", 0.6667, 0.3333, 0.378], ["Si", 0.8333, 0.6667, 0.378], ["Si", 0.8333, 0.1667, 0.378], ["C", 0.1667, 0.6667, 0.3642], ["C", 0.3333, 0.0, 0.3642], ["C", 0.1667, 0.1667, 0.3642], ["C", 0.3333, 0.5, 0.3642], ["C", 0.5, 0.8333, 0.3642], ["C", 0.5, 0.3333, 0.3642], ["C", 0.6667, 0.6667, 0.3642], ["C", 0.8333, 0.0, 0.3642], ["C", 0.6667, 0.1667, 0.3642], ["C", 0.8333, 0.5, 0.3642], ["C", 0.0, 0.8333, 0.3642], ["C", 0.0, 0.3333, 0.3642], ["H", 0.1667, 0.6667, 0.3409], ["H", 0.3333, 0.0, 0.3409], ["H", 0.1667, 0.1667, 0.3409], ["H", 0.3333, 0.5, 0.3409], ["H", 0.5, 0.8333, 0.3409], ["H", 0.5, 0.3333, 0.3409], ["H", 0.6667, 0.6667, 0.3409], ["H", 0.8333, 0.0, 0.3409], ["H", 0.6667, 0.1667, 0.3409], ["H", 0.8333, 0.5, 0.3409], ["H", 0.0, 0.8333, 0.3409], ["H", 0.0, 0.3333, 0.3409], ["Si", 0.0018, 0.4862, 0.9988], ["Si", 0.1662, 0.8244, 0.9978], ["Si", 0.9981, 0.0038, 0.999], ["Si", 0.172, 0.3312, 0.001], ["Si", 0.3328, 0.6584, 0.9998], ["Si", 0.3282, 0.1575, 0.9976], ["Si", 0.4987, 0.496, 0.9976], ["Si", 0.6645, 0.8297, 0.0088], ["Si", 0.4926, 0.9929, 0.9986], ["Si", 0.6642, 0.33, 0.9963], ["Si", 0.8368, 0.6695, 0.9968], ["Si", 0.822, 0.1572, 0.001], ["C", 0.1655, 0.659, 0.013], ["C", 0.3291, 0.9928, 0.013], ["C", 0.1666, 0.1629, 0.0139], ["C", 0.3363, 0.4977, 0.0142], ["C", 0.4971, 0.8297, 0.0141], ["C", 0.4976, 0.3291, 0.0116], ["C", 0.667, 0.6627, 0.0129], ["C", 0.8307, 0.9965, 0.0151], ["C", 0.6591, 0.1623, 0.013], ["C", 0.8346, 0.4985, 0.0109], ["C", 0.0015, 0.8344, 0.0115], ["C", 0.9968, 0.3213, 0.0142], ["Si", 0.1659, 0.6651, 0.0543], ["Si", 0.3325, 0.9992, 0.0542], ["Si", 0.1672, 0.1658, 0.0547], ["Si", 0.3337, 0.4992, 0.0549], ["Si", 0.4987, 0.8332, 0.0558], ["Si", 0.4992, 0.3322, 0.0535], ["Si", 0.6668, 0.6648, 0.0552], ["Si", 0.8341, 0.0005, 0.0562], ["Si", 0.6648, 0.1668, 0.0543], ["Si", 0.8338, 0.4999, 0.0533], ["Si", 0.0011, 0.8336, 0.0537], ["Si", 0.9994, 0.3316, 0.0549], ["C", 0.1667, 0.5, 0.0685], ["C", 0.3333, 0.8333, 0.0685], ["C", 0.1667, 1.0, 0.0685], ["C", 0.3333, 0.3333, 0.0685], ["C", 0.5, 0.6667, 0.0685], ["C", 0.5, 0.1667, 0.0685], ["C", 0.6667, 0.5, 0.0685], ["C", 0.8333, 0.8333, 0.0685], ["C", 0.6667, 1.0, 0.0685], ["C", 0.8333, 0.3333, 0.0685], ["C", 0.0, 0.6667, 0.0685], ["C", 0.0, 0.1667, 0.0685], ["Si", 0.1667, 0.5, 0.1098], ["Si", 0.3333, 0.8333, 0.1098], ["Si", 0.1667, 1.0, 0.1098], ["Si", 0.3333, 0.3333, 0.1098], ["Si", 0.5, 0.6667, 0.1098], ["Si", 0.5, 0.1667, 0.1098], ["Si", 0.6667, 0.5, 0.1098], ["Si", 0.8333, 0.8333, 0.1098], ["Si", 0.6667, 1.0, 0.1098], ["Si", 0.8333, 0.3333, 0.1098], ["Si", 0.0, 0.6667, 0.1098], ["Si", 0.0, 0.1667, 0.1098], ["C", 0.1667, 0.6667, 0.1236], ["C", 0.3333, 0.0, 0.1236], ["C", 0.1667, 0.1667, 0.1236], ["C", 0.3333, 0.5, 0.1236], ["C", 0.5, 0.8333, 0.1236], ["C", 0.5, 0.3333, 0.1236], ["C", 0.6667, 0.6667, 0.1236], ["C", 0.8333, 0.0, 0.1236], ["C", 0.6667, 0.1667, 0.1236], ["C", 0.8333, 0.5, 0.1236], ["C", 0.0, 0.8333, 0.1236], ["C", 0.0, 0.3333, 0.1236], ["Si", 0.1667, 0.6667, 0.1647], ["Si", 0.3333, 0.0, 0.1647], ["Si", 0.1667, 0.1667, 0.1647], ["Si", 0.3333, 0.5, 0.1647], ["Si", 0.5, 0.8333, 0.1647], ["Si", 0.5, 0.3333, 0.1647], ["Si", 0.6667, 0.6667, 0.1647], ["Si", 0.8333, 0.0, 0.1647], ["Si", 0.6667, 0.1667, 0.1647], ["Si", 0.8333, 0.5, 0.1647], ["Si", 0.0, 0.8333, 0.1647], ["Si", 0.0, 0.3333, 0.1647], ["C", 1.0, 0.5, 0.1783], ["C", 0.1667, 0.8333, 0.1783], ["C", 0.0, 0.0, 0.1783], ["C", 0.1667, 0.3333, 0.1783], ["C", 0.3333, 0.6667, 0.1783], ["C", 0.3333, 0.1667, 0.1783], ["C", 0.5, 0.5, 0.1783], ["C", 0.6667, 0.8333, 0.1783], ["C", 0.5, 1.0, 0.1783], ["C", 0.6667, 0.3333, 0.1783], ["C", 0.8333, 0.6667, 0.1783], ["C", 0.8333, 0.1667, 0.1783], ["Si", 1.0, 0.5, 0.2196], ["Si", 0.1667, 0.8333, 0.2196], ["Si", 0.0, 0.0, 0.2196], ["Si", 0.1667, 0.3333, 0.2196], ["Si", 0.3333, 0.6667, 0.2196], ["Si", 0.3333, 0.1667, 0.2196], ["Si", 0.5, 0.5, 0.2196], ["Si", 0.6667, 0.8333, 0.2196], ["Si", 0.5, 1.0, 0.2196], ["Si", 0.6667, 0.3333, 0.2196], ["Si", 0.8333, 0.6667, 0.2196], ["Si", 0.8333, 0.1667, 0.2196], ["C", 0.1667, 0.6667, 0.2334], ["C", 0.3333, 0.0, 0.2334], ["C", 0.1667, 0.1667, 0.2334], ["C", 0.3333, 0.5, 0.2334], ["C", 0.5, 0.8333, 0.2334], ["C", 0.5, 0.3333, 0.2334], ["C", 0.6667, 0.6667, 0.2334], ["C", 0.8333, 0.0, 0.2334], ["C", 0.6667, 0.1667, 0.2334], ["C", 0.8333, 0.5, 0.2334], ["C", 0.0, 0.8333, 0.2334], ["C", 0.0, 0.3333, 0.2334], ["H", 0.1667, 0.6667, 0.2567], ["H", 0.3333, 0.0, 0.2567], ["H", 0.1667, 0.1667, 0.2567], ["H", 0.3333, 0.5, 0.2567], ["H", 0.5, 0.8333, 0.2567], ["H", 0.5, 0.3333, 0.2567], ["H", 0.6667, 0.6667, 0.2567], ["H", 0.8333, 0.0, 0.2567], ["H", 0.6667, 0.1667, 0.2567], ["H", 0.8333, 0.5, 0.2567], ["H", 0.0, 0.8333, 0.2567], ["H", 0.0, 0.3333, 0.2567], ["O", 0.818, 0.6483, 0.8286], ["Hf", 0.3607, 0.5391, 0.6583], ["O", 0.7509, 0.4794, 0.7545], ["O", 0.8604, 0.9672, 0.8545], ["O", 0.4955, 0.5064, 0.6329], ["O", 0.5802, 0.2412, 0.7108], ["Hf", 0.8744, 0.0382, 0.815], ["Hf", 0.1015, 0.8026, 0.7193], ["O", 0.5923, 0.678, 0.6825], ["O", 0.1071, 0.901, 0.8551], ["O", 0.8273, 0.6696, 0.6341], ["O", 0.0899, 0.1793, 0.8136], ["O", 0.4727, 0.1627, 0.7687], ["O", 0.5078, 0.8329, 0.9127], ["O", 0.6905, 0.8521, 0.7406], ["O", 0.2694, 0.8921, 0.9011], ["O", 0.0174, 0.5958, 0.7075], ["Sr", 0.6495, 0.7324, 0.9363], ["O", 0.6692, 0.6656, 0.881], ["Hf", 0.5197, 0.7615, 0.7125], ["O", 0.1863, 0.3384, 0.9656], ["Hf", 0.2712, 0.4036, 0.8143], ["O", 0.6302, 0.5957, 0.7789], ["O", 0.967, 0.9633, 0.6337], ["O", 0.839, 0.9973, 0.6884], ["O", 0.6374, 0.9386, 0.8042], ["O", 0.803, 0.1333, 0.9657], ["Hf", 0.8183, 0.068, 0.7291], ["O", 0.438, 0.191, 0.8815], ["O", 0.8343, 0.6859, 0.9615], ["O", 0.9933, 0.5099, 0.6339], ["Sr", 0.3535, 0.3203, 0.929], ["Hf", 0.114, 0.6857, 0.8759], ["O", 0.312, 0.1408, 0.9625], ["O", 0.4218, 0.6297, 0.8091], ["Sr", 0.1646, 0.0748, 0.7734], ["O", 0.002, 0.1401, 0.7474], ["Hf", 0.3375, 0.8495, 0.6605], ["O", 0.1944, 0.3834, 0.6328], ["O", 0.6661, 0.325, 0.9609], ["O", 0.3352, 0.3391, 0.7625], ["Hf", 0.9327, 0.4333, 0.8124], ["Sr", 0.1035, 0.9531, 0.931], ["O", 0.2749, 0.8909, 0.7489], ["Sr", 0.5022, 0.3323, 0.6686], ["Hf", 0.4683, 0.0479, 0.7309], ["O", 0.1167, 0.4481, 0.7955], ["Hf", 0.3225, 0.0003, 0.8617], ["O", 0.9873, 0.8163, 0.7512], ["O", 0.163, 0.8098, 0.636], ["O", 0.2846, 0.7823, 0.8492], ["O", 0.3345, 0.6876, 0.686], ["Sr", 0.8804, 0.5143, 0.9339], ["O", 0.35, 0.664, 0.9647], ["O", 0.4752, 0.9654, 0.9635], ["Hf", 0.8004, 0.8293, 0.6623], ["O", 0.6992, 0.3458, 0.8067], ["Sr", 0.7124, 0.1581, 0.6641], ["O", 0.1833, 0.6136, 0.9074], ["O", 0.9819, 0.0281, 0.9645], ["Sr", 0.4548, 0.6981, 0.8649], ["Sr", 0.0255, 0.2701, 0.8724], ["O", 0.3131, 0.1678, 0.6361], ["O", 0.3372, 0.6862, 0.6315], ["O", 0.2741, 0.4344, 0.8553], ["O", 0.0958, 0.186, 0.9136], ["O", 0.6589, 0.3152, 0.6337], ["O", 0.9994, 0.6199, 0.791], ["Hf", 0.8508, 0.6786, 0.7827], ["O", 0.0091, 0.4519, 0.9645], ["O", 0.8866, 0.2798, 0.9129], ["O", 0.5497, 0.9563, 0.7013], ["O", 0.1707, 0.8085, 0.9621], ["O", 0.7642, 0.4779, 0.6821], ["Sr", 0.5974, 0.4139, 0.8528], ["O", 0.9904, 0.4937, 0.8525], ["Hf", 0.9425, 0.6177, 0.6621], ["Sr", 0.2636, 0.7393, 0.7952], ["O", 0.8693, 0.2689, 0.7122], ["O", 0.9683, 0.8003, 0.6847], ["O", 0.2936, 0.3925, 0.6891], ["O", 0.4934, 0.9902, 0.6346], ["O", 0.4473, 0.0457, 0.8245], ["Hf", 0.8663, 0.7781, 0.862], ["O", 0.6696, 0.8374, 0.6324], ["O", 0.8793, 0.1733, 0.632], ["O", 0.6526, 0.0845, 0.7541], ["O", 0.9456, 0.7013, 0.8938], ["Hf", 0.3275, 0.7847, 0.9342], ["O", 0.8359, 0.863, 0.7924], ["O", 0.5082, 0.5106, 0.9624], ["O", 0.8306, 0.2058, 0.8157], ["Hf", 0.6146, 0.1257, 0.7983], ["Sr", 0.0922, 0.174, 0.663], ["Hf", 0.585, 0.7552, 0.7809], ["O", 0.289, 0.943, 0.6941], ["Hf", 0.9951, 0.2396, 0.9438], ["O", 0.4326, 0.3494, 0.8149], ["Sr", 0.1831, 0.4081, 0.7371], ["Hf", 0.7926, 0.404, 0.719], ["O", 0.4145, 0.683, 0.7504], ["Sr", 0.6283, 0.1289, 0.9277], ["Hf", 0.5252, 0.3722, 0.7766]]}, "structure_after_r2scan": {"lattice_angstrom": [[9.228, 5.328, 0.0], [-9.228, 5.328, 0.0], [0.0, 0.0, 45.859]], "sites_fractional": [["Si", 0.9985, 0.5021, 0.5979], ["Si", 0.1659, 0.8323, 0.5983], ["Si", 0.9945, 0.9971, 0.598], ["Si", 0.1716, 0.3467, 0.598], ["Si", 0.3344, 0.6732, 0.5954], ["Si", 0.3296, 0.1699, 0.601], ["Si", 0.5012, 0.5034, 0.5971], ["Si", 0.6677, 0.8377, 0.5968], ["Si", 0.503, 0.0043, 0.5976], ["Si", 0.6654, 0.3319, 0.5987], ["Si", 0.8312, 0.6679, 0.5972], ["Si", 0.8447, 0.1701, 0.5979], ["C", 0.1652, 0.6682, 0.5836], ["C", 0.3327, 0.0025, 0.5859], ["C", 0.1636, 0.1702, 0.5861], ["C", 0.3374, 0.5069, 0.5831], ["C", 0.5016, 0.8383, 0.5834], ["C", 0.4982, 0.3338, 0.585], ["C", 0.6672, 0.6695, 0.5838], ["C", 0.8338, 0.0005, 0.5829], ["C", 0.6712, 0.168, 0.5848], ["C", 0.8315, 0.5012, 0.5845], ["C", 0.001, 0.8336, 0.5845], ["C", 0.0039, 0.3404, 0.5837], ["Si", 0.1659, 0.6666, 0.5425], ["Si", 0.333, 0.0006, 0.5435], ["Si", 0.1658, 0.1674, 0.5437], ["Si", 0.3339, 0.5009, 0.5423], ["Si", 0.5007, 0.8346, 0.5424], ["Si", 0.4993, 0.333, 0.5434], ["Si", 0.6668, 0.6669, 0.5426], ["Si", 0.8334, 0.0001, 0.5425], ["Si", 0.6675, 0.1665, 0.5432], ["Si", 0.8327, 0.4999, 0.543], ["Si", 0.0004, 0.8332, 0.5429], ["Si", 0.0007, 0.3347, 0.5428], ["C", 0.1667, 0.5, 0.5291], ["C", 0.3333, 0.8333, 0.5291], ["C", 0.1667, 1.0, 0.5291], ["C", 0.3333, 0.3333, 0.5291], ["C", 0.5, 0.6667, 0.5291], ["C", 0.5, 0.1667, 0.5291], ["C", 0.6667, 0.5, 0.5291], ["C", 0.8333, 0.8333, 0.5291], ["C", 0.6667, 1.0, 0.5291], ["C", 0.8333, 0.3333, 0.5291], ["C", 0.0, 0.6667, 0.5291], ["C", 0.0, 0.1667, 0.5291], ["Si", 0.1667, 0.5, 0.4878], ["Si", 0.3333, 0.8333, 0.4878], ["Si", 0.1667, 1.0, 0.4878], ["Si", 0.3333, 0.3333, 0.4878], ["Si", 0.5, 0.6667, 0.4878], ["Si", 0.5, 0.1667, 0.4878], ["Si", 0.6667, 0.5, 0.4878], ["Si", 0.8333, 0.8333, 0.4878], ["Si", 0.6667, 1.0, 0.4878], ["Si", 0.8333, 0.3333, 0.4878], ["Si", 0.0, 0.6667, 0.4878], ["Si", 0.0, 0.1667, 0.4878], ["C", 0.1667, 0.6667, 0.474], ["C", 0.3333, 0.0, 0.474], ["C", 0.1667, 0.1667, 0.474], ["C", 0.3333, 0.5, 0.474], ["C", 0.5, 0.8333, 0.474], ["C", 0.5, 0.3333, 0.474], ["C", 0.6667, 0.6667, 0.474], ["C", 0.8333, 0.0, 0.474], ["C", 0.6667, 0.1667, 0.474], ["C", 0.8333, 0.5, 0.474], ["C", 0.0, 0.8333, 0.474], ["C", 0.0, 0.3333, 0.474], ["Si", 0.1667, 0.6667, 0.4329], ["Si", 0.3333, 0.0, 0.4329], ["Si", 0.1667, 0.1667, 0.4329], ["Si", 0.3333, 0.5, 0.4329], ["Si", 0.5, 0.8333, 0.4329], ["Si", 0.5, 0.3333, 0.4329], ["Si", 0.6667, 0.6667, 0.4329], ["Si", 0.8333, 0.0, 0.4329], ["Si", 0.6667, 0.1667, 0.4329], ["Si", 0.8333, 0.5, 0.4329], ["Si", 0.0, 0.8333, 0.4329], ["Si", 0.0, 0.3333, 0.4329], ["C", 1.0, 0.5, 0.4193], ["C", 0.1667, 0.8333, 0.4193], ["C", 0.0, 0.0, 0.4193], ["C", 0.1667, 0.3333, 0.4193], ["C", 0.3333, 0.6667, 0.4193], ["C", 0.3333, 0.1667, 0.4193], ["C", 0.5, 0.5, 0.4193], ["C", 0.6667, 0.8333, 0.4193], ["C", 0.5, 1.0, 0.4193], ["C", 0.6667, 0.3333, 0.4193], ["C", 0.8333, 0.6667, 0.4193], ["C", 0.8333, 0.1667, 0.4193], ["Si", 1.0, 0.5, 0.378], ["Si", 0.1667, 0.8333, 0.378], ["Si", 0.0, 0.0, 0.378], ["Si", 0.1667, 0.3333, 0.378], ["Si", 0.3333, 0.6667, 0.378], ["Si", 0.3333, 0.1667, 0.378], ["Si", 0.5, 0.5, 0.378], ["Si", 0.6667, 0.8333, 0.378], ["Si", 0.5, 1.0, 0.378], ["Si", 0.6667, 0.3333, 0.378], ["Si", 0.8333, 0.6667, 0.378], ["Si", 0.8333, 0.1667, 0.378], ["C", 0.1667, 0.6667, 0.3642], ["C", 0.3333, 0.0, 0.3642], ["C", 0.1667, 0.1667, 0.3642], ["C", 0.3333, 0.5, 0.3642], ["C", 0.5, 0.8333, 0.3642], ["C", 0.5, 0.3333, 0.3642], ["C", 0.6667, 0.6667, 0.3642], ["C", 0.8333, 0.0, 0.3642], ["C", 0.6667, 0.1667, 0.3642], ["C", 0.8333, 0.5, 0.3642], ["C", 0.0, 0.8333, 0.3642], ["C", 0.0, 0.3333, 0.3642], ["H", 0.1667, 0.6667, 0.3409], ["H", 0.3333, 0.0, 0.3409], ["H", 0.1667, 0.1667, 0.3409], ["H", 0.3333, 0.5, 0.3409], ["H", 0.5, 0.8333, 0.3409], ["H", 0.5, 0.3333, 0.3409], ["H", 0.6667, 0.6667, 0.3409], ["H", 0.8333, 0.0, 0.3409], ["H", 0.6667, 0.1667, 0.3409], ["H", 0.8333, 0.5, 0.3409], ["H", 0.0, 0.8333, 0.3409], ["H", 0.0, 0.3333, 0.3409], ["Si", 0.0018, 0.4878, 0.9992], ["Si", 0.1669, 0.8263, 0.9982], ["Si", 0.9979, 0.0039, 0.9992], ["Si", 0.1719, 0.332, 0.0014], ["Si", 0.3325, 0.6596, 0.0002], ["Si", 0.3288, 0.1593, 0.998], ["Si", 0.499, 0.4979, 0.9979], ["Si", 0.6649, 0.8309, 0.0095], ["Si", 0.4942, 0.9955, 0.9991], ["Si", 0.6655, 0.3327, 0.9964], ["Si", 0.8379, 0.6703, 0.9973], ["Si", 0.8226, 0.1584, 0.001], ["C", 0.1654, 0.6602, 0.0131], ["C", 0.3302, 0.9946, 0.0132], ["C", 0.1667, 0.1638, 0.014], ["C", 0.3362, 0.4987, 0.0143], ["C", 0.4974, 0.8307, 0.0141], ["C", 0.4984, 0.3306, 0.0116], ["C", 0.6676, 0.6639, 0.0129], ["C", 0.8308, 0.9976, 0.0152], ["C", 0.6604, 0.1642, 0.0129], ["C", 0.8353, 0.4995, 0.0112], ["C", 0.0021, 0.8352, 0.0118], ["C", 0.9972, 0.3227, 0.0142], ["Si", 0.1659, 0.6651, 0.0543], ["Si", 0.3326, 0.9996, 0.0542], ["Si", 0.1672, 0.1658, 0.0547], ["Si", 0.3336, 0.4992, 0.0549], ["Si", 0.4987, 0.8333, 0.0559], ["Si", 0.4991, 0.3323, 0.0535], ["Si", 0.6669, 0.6652, 0.0554], ["Si", 0.8341, 0.0006, 0.0563], ["Si", 0.6649, 0.1671, 0.0543], ["Si", 0.8341, 0.5001, 0.0534], ["Si", 0.0015, 0.8339, 0.0538], ["Si", 0.9993, 0.3315, 0.0549], ["C", 0.1667, 0.5, 0.0685], ["C", 0.3333, 0.8333, 0.0685], ["C", 0.1667, 1.0, 0.0685], ["C", 0.3333, 0.3333, 0.0685], ["C", 0.5, 0.6667, 0.0685], ["C", 0.5, 0.1667, 0.0685], ["C", 0.6667, 0.5, 0.0685], ["C", 0.8333, 0.8333, 0.0685], ["C", 0.6667, 1.0, 0.0685], ["C", 0.8333, 0.3333, 0.0685], ["C", 0.0, 0.6667, 0.0685], ["C", 0.0, 0.1667, 0.0685], ["Si", 0.1667, 0.5, 0.1098], ["Si", 0.3333, 0.8333, 0.1098], ["Si", 0.1667, 1.0, 0.1098], ["Si", 0.3333, 0.3333, 0.1098], ["Si", 0.5, 0.6667, 0.1098], ["Si", 0.5, 0.1667, 0.1098], ["Si", 0.6667, 0.5, 0.1098], ["Si", 0.8333, 0.8333, 0.1098], ["Si", 0.6667, 1.0, 0.1098], ["Si", 0.8333, 0.3333, 0.1098], ["Si", 0.0, 0.6667, 0.1098], ["Si", 0.0, 0.1667, 0.1098], ["C", 0.1667, 0.6667, 0.1236], ["C", 0.3333, 0.0, 0.1236], ["C", 0.1667, 0.1667, 0.1236], ["C", 0.3333, 0.5, 0.1236], ["C", 0.5, 0.8333, 0.1236], ["C", 0.5, 0.3333, 0.1236], ["C", 0.6667, 0.6667, 0.1236], ["C", 0.8333, 0.0, 0.1236], ["C", 0.6667, 0.1667, 0.1236], ["C", 0.8333, 0.5, 0.1236], ["C", 0.0, 0.8333, 0.1236], ["C", 0.0, 0.3333, 0.1236], ["Si", 0.1667, 0.6667, 0.1647], ["Si", 0.3333, 0.0, 0.1647], ["Si", 0.1667, 0.1667, 0.1647], ["Si", 0.3333, 0.5, 0.1647], ["Si", 0.5, 0.8333, 0.1647], ["Si", 0.5, 0.3333, 0.1647], ["Si", 0.6667, 0.6667, 0.1647], ["Si", 0.8333, 0.0, 0.1647], ["Si", 0.6667, 0.1667, 0.1647], ["Si", 0.8333, 0.5, 0.1647], ["Si", 0.0, 0.8333, 0.1647], ["Si", 0.0, 0.3333, 0.1647], ["C", 1.0, 0.5, 0.1783], ["C", 0.1667, 0.8333, 0.1783], ["C", 0.0, 0.0, 0.1783], ["C", 0.1667, 0.3333, 0.1783], ["C", 0.3333, 0.6667, 0.1783], ["C", 0.3333, 0.1667, 0.1783], ["C", 0.5, 0.5, 0.1783], ["C", 0.6667, 0.8333, 0.1783], ["C", 0.5, 1.0, 0.1783], ["C", 0.6667, 0.3333, 0.1783], ["C", 0.8333, 0.6667, 0.1783], ["C", 0.8333, 0.1667, 0.1783], ["Si", 1.0, 0.5, 0.2196], ["Si", 0.1667, 0.8333, 0.2196], ["Si", 0.0, 0.0, 0.2196], ["Si", 0.1667, 0.3333, 0.2196], ["Si", 0.3333, 0.6667, 0.2196], ["Si", 0.3333, 0.1667, 0.2196], ["Si", 0.5, 0.5, 0.2196], ["Si", 0.6667, 0.8333, 0.2196], ["Si", 0.5, 1.0, 0.2196], ["Si", 0.6667, 0.3333, 0.2196], ["Si", 0.8333, 0.6667, 0.2196], ["Si", 0.8333, 0.1667, 0.2196], ["C", 0.1667, 0.6667, 0.2334], ["C", 0.3333, 0.0, 0.2334], ["C", 0.1667, 0.1667, 0.2334], ["C", 0.3333, 0.5, 0.2334], ["C", 0.5, 0.8333, 0.2334], ["C", 0.5, 0.3333, 0.2334], ["C", 0.6667, 0.6667, 0.2334], ["C", 0.8333, 0.0, 0.2334], ["C", 0.6667, 0.1667, 0.2334], ["C", 0.8333, 0.5, 0.2334], ["C", 0.0, 0.8333, 0.2334], ["C", 0.0, 0.3333, 0.2334], ["H", 0.1667, 0.6667, 0.2567], ["H", 0.3333, 0.0, 0.2567], ["H", 0.1667, 0.1667, 0.2567], ["H", 0.3333, 0.5, 0.2567], ["H", 0.5, 0.8333, 0.2567], ["H", 0.5, 0.3333, 0.2567], ["H", 0.6667, 0.6667, 0.2567], ["H", 0.8333, 0.0, 0.2567], ["H", 0.6667, 0.1667, 0.2567], ["H", 0.8333, 0.5, 0.2567], ["H", 0.0, 0.8333, 0.2567], ["H", 0.0, 0.3333, 0.2567], ["O", 0.8435, 0.6756, 0.8287], ["Hf", 0.3643, 0.5474, 0.6584], ["O", 0.7677, 0.5018, 0.755], ["O", 0.8799, 0.9918, 0.8547], ["O", 0.4976, 0.5129, 0.6332], ["O", 0.5884, 0.2604, 0.7123], ["Hf", 0.8935, 0.0613, 0.8152], ["Hf", 0.1132, 0.8198, 0.7182], ["O", 0.6041, 0.6902, 0.6836], ["O", 0.1276, 0.927, 0.8563], ["O", 0.8306, 0.6754, 0.6342], ["O", 0.1094, 0.2012, 0.8137], ["O", 0.491, 0.184, 0.771], ["O", 0.5138, 0.8364, 0.9134], ["O", 0.7053, 0.8702, 0.7411], ["O", 0.2886, 0.9136, 0.9023], ["O", 0.0285, 0.6115, 0.7074], ["Sr", 0.6599, 0.738, 0.9367], ["O", 0.6889, 0.6857, 0.8808], ["Hf", 0.5333, 0.7788, 0.7127], ["O", 0.1854, 0.3399, 0.9659], ["Hf", 0.2915, 0.4253, 0.8143], ["O", 0.649, 0.6192, 0.7802], ["O", 0.9714, 0.9702, 0.6335], ["O", 0.8501, 0.01, 0.6884], ["O", 0.6561, 0.9598, 0.8054], ["O", 0.8049, 0.1368, 0.9655], ["Hf", 0.8319, 0.0841, 0.7284], ["O", 0.4616, 0.2125, 0.8846], ["O", 0.8368, 0.687, 0.962], ["O", 0.9944, 0.514, 0.6339], ["Sr", 0.3572, 0.3265, 0.93], ["Hf", 0.1305, 0.7095, 0.8762], ["O", 0.3135, 0.144, 0.9629], ["O", 0.4389, 0.6528, 0.8092], ["Sr", 0.1767, 0.0916, 0.7728], ["O", 0.0192, 0.1598, 0.7459], ["Hf", 0.3405, 0.8567, 0.6592], ["O", 0.1973, 0.3875, 0.6334], ["O", 0.671, 0.3331, 0.961], ["O", 0.352, 0.3634, 0.7669], ["Hf", 0.9535, 0.4585, 0.8123], ["Sr", 0.1082, 0.9603, 0.9319], ["O", 0.289, 0.9174, 0.7491], ["Sr", 0.5097, 0.3428, 0.6681], ["Hf", 0.4874, 0.0691, 0.7327], ["O", 0.1369, 0.4724, 0.7957], ["Hf", 0.3424, 0.0242, 0.8635], ["O", 0.0024, 0.8367, 0.7505], ["O", 0.1638, 0.8141, 0.6357], ["O", 0.3049, 0.8084, 0.85], ["O", 0.349, 0.7037, 0.6862], ["Sr", 0.8908, 0.5255, 0.9334], ["O", 0.3496, 0.6678, 0.965], ["O", 0.479, 0.972, 0.9638], ["Hf", 0.8067, 0.8389, 0.6619], ["O", 0.7202, 0.3716, 0.8073], ["Sr", 0.7206, 0.1733, 0.664], ["O", 0.1832, 0.6286, 0.9085], ["O", 0.9792, 0.0259, 0.9646], ["Sr", 0.4746, 0.7194, 0.8643], ["Sr", 0.0384, 0.2897, 0.8728], ["O", 0.3183, 0.1722, 0.6362], ["O", 0.3372, 0.6899, 0.6315], ["O", 0.2852, 0.4577, 0.8552], ["O", 0.0984, 0.1971, 0.9139], ["O", 0.6615, 0.3209, 0.6336], ["O", 0.0196, 0.6442, 0.7907], ["Hf", 0.8698, 0.7014, 0.7823], ["O", 0.0089, 0.4539, 0.9647], ["O", 0.8895, 0.2923, 0.9127], ["O", 0.5706, 0.978, 0.7036], ["O", 0.1719, 0.812, 0.9624], ["O", 0.7732, 0.489, 0.6817], ["Sr", 0.6286, 0.433, 0.8556], ["O", 0.0074, 0.5196, 0.8524], ["Hf", 0.951, 0.6291, 0.6615], ["Sr", 0.2815, 0.7593, 0.7951], ["O", 0.8764, 0.2852, 0.7132], ["O", 0.9777, 0.8138, 0.6844], ["O", 0.301, 0.4029, 0.6896], ["O", 0.4989, 0.9971, 0.6346], ["O", 0.4795, 0.0793, 0.8282], ["Hf", 0.886, 0.8033, 0.8621], ["O", 0.671, 0.8393, 0.6325], ["O", 0.879, 0.1743, 0.6321], ["O", 0.6689, 0.103, 0.7557], ["O", 0.9624, 0.7247, 0.8942], ["Hf", 0.3356, 0.7953, 0.9354], ["O", 0.8595, 0.8889, 0.7925], ["O", 0.5107, 0.5165, 0.9627], ["O", 0.8528, 0.231, 0.8156], ["Hf", 0.6364, 0.1499, 0.7997], ["Sr", 0.1041, 0.178, 0.663], ["Hf", 0.6036, 0.7779, 0.7812], ["O", 0.298, 0.9528, 0.6931], ["Hf", 0.9954, 0.2495, 0.9441], ["O", 0.4628, 0.3839, 0.8183], ["Sr", 0.1991, 0.4264, 0.7378], ["Hf", 0.8033, 0.4227, 0.7191], ["O", 0.4299, 0.7043, 0.751], ["Sr", 0.6283, 0.1407, 0.9277], ["Hf", 0.546, 0.3949, 0.7795]]}, "definitions": "The barrier for holes is the channel's valence edge less the insulator's, and that for electrons is the insulator's conduction edge less the channel's. By our own rule, the glass's valence edge passes over one filled level for every 20 anions, which in oxides usually puts it 0.2 to 0.7 eV under the highest, and with nitrogen can put it further. Its conduction edge passes over up to as many empty levels that are spread over fewer than ten atoms.", "run_times": ["r²SCAN and HSE06 on the channel's crystal (8 atoms): 8 s on 16 vCPUs (Intel Xeon).", "melt, quench and vibrations of the glass with PET-MAD, 6 runs (104 atoms): 1,737 to 2,028 s each on 4 vCPUs (AMD EPYC).", "r²SCAN relaxation of the glass in the DFT code, 6 runs (104 atoms): 332 to 779 s each on 16 vCPUs (Intel Xeon).", "levels of the glass in the DFT code, once with HSE06 and twice with dielectric-dependent PBE0, 6 runs (104 atoms): 710 to 1,059 s each on 16 vCPUs (Intel Xeon).", "melt and quench of the insulator on the channel with PET-MAD, 10 runs (271 atoms): 1,146 to 1,581 s each on 16 vCPUs (AMD EPYC).", "r²SCAN relaxation of the stack in the DFT code, 10 runs (367 atoms): 189 to 1,115 s each on 16 vCPUs (Intel Xeon)."]}